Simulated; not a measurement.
{"formula": "Tl5U2Br12", "space_group": "C2/m", "property": "plasma frequency and Fermi velocity", "method": {"name": "r²SCAN+U (U = 1 eV on uranium)", "program": "The DFT code and BoltzTraP2 26.3.1", "known_error": "In our tests on 28 metals, its plasma frequencies missed the measured ones by 13% in the median and were mostly too high, most of all in the magnets Fe and FeSn, at 1.7 and 2.6 times the measured."}, "notes": ["BoltzTraP2 interpolated the bands from 218 irreducible k-points. The sums over the Fermi surface are at 300 K, without spin–orbit coupling. The plasma frequency is Drude's, unscreened. All electrons are taken to have one mean free path λ, which isn't calculated. Correlations that make electrons heavier are left out.", "In reality an actinide's 5f bands are much changed by spin–orbit coupling and by correlation, which are left out, so these figures are only a rough guide wherever those bands reach the Fermi level.", "These figures depend on the U, and this method can leave a real Mott insulator metallic.", "These are the figures of the magnetic order that is given, and can change much with that order.", "The remaining notes are on the crystal's structure and ground state.", "The ground state's moments on uranium are the spins alone, without the orbital moments that spin–orbit coupling brings. The real moments on uranium, and their order, may be quite different, or they may vanish.", "r²SCAN+U can choose the wrong magnetic order, or give one to a crystal that really has none."], "caution": "Some of these results are doubtful; see the notes after them.", "structure": {"cell": {"a": 18.225, "b": 8.595, "c": 10.523, "beta": 110.46}, "sites": [["Tl", "2a", 0, 0, 0], ["Tl", "4i", 0.2791, 0, 0.1202], ["Tl", "4i", 0.3205, 0, 0.7262], ["U", "4h", 0, 0.2527, 0.5], ["Br", "4i", 0.0148, 0, 0.6912], ["Br", "4i", 0.4892, 0, 0.3035], ["Br", "8j", 0.1416, 0.2563, 0.0455], ["Br", "8j", 0.1606, 0.2593, 0.5692]], "relaxed_in": "r²SCAN+U (U = 1 eV on uranium)", "starting_structure": "a calculated one from the Alexandria database"}, "values": {"plasma_frequency_eV": 0.24, "rms_fermi_velocity_1e5_m_per_s": 0.49, "resistivity_times_mean_free_path_1e-16_ohm_m2": 472, "lowest_plasma_frequency_eV": 0.03, "highest_plasma_frequency_eV": 0.41, "resistivity_times_mean_free_path_along_best_axis_1e-16_ohm_m2": 162, "resistivity_times_mean_free_path_along_worst_axis_1e-16_ohm_m2": null, "spin_polarisation_of_current_percent": 100}, "ground_state": {"method": "r²SCAN+U", "program": "dft", "energy_above_hull_meV_per_atom": 98, "magnetic_order": "ferromagnetic", "kind_of_order_is_decided_in_this_method": false}, "notes_on_the_results": {"notes": ["The plasma frequency is 0.41 eV along b, 0.04 at 17° from a and 0.03 at 17° from the normal to the ab plane, with a root mean square of 0.24.", "The resistivity times λ is 162 × 10⁻¹⁶ Ω m² along b, 11000 at 13° from c and 12000 at 13° from the normal to the bc plane, with a harmonic mean of 472. A product of over 999 isn't given as a value, since it is only rough, and the k-mesh's noise can make it far too low.", "The mean plasma frequency is 0.24 eV for the majority spin and 0.00 eV for the minority spin, which add in squares. In these sums the two spins have 0.37 and 0.00 states per eV and atom. With one relaxation time, the current's spin polarisation is 100%, in favour of the majority spin.", "A plasma frequency under 0.2 eV may be mostly the k-mesh's noise.", "The remaining notes are on the crystal's structure and ground state.", "The magnetic order is undecided, since the lowest states are too close to rank with confidence.", "An order of the f orbitals shifts atoms by up to 0.02 Å, which is averaged out in the structure that is given.", "The crystal comes out as a metal with its U, which suits insulators: a U favours moments, and an order of charges or orbitals that would open a gap can be missed."]}, "run_times": {"this_property": ["r²SCAN+U single point with band energies, 5 runs (19 atoms, 120 k-points, spin-polarised): from 4.4 min (bands at 36 k-points) to 16 min (bands at 320 k-points) on 16 vCPUs (Intel Xeon), summing to 51 min.", "BoltzTraP2, band interpolation and Boltzmann transport, 3 runs (19 atoms, 3 bands): from 2 s (218 irreducible k-points) to 3 s (88 irreducible k-points) on 4 vCPUs, summing to 8 s.", "Together these used 14 vCPU-hours."]}}